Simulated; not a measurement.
{"formula": "Sr2CuO2F2", "space_group": "I4/mmm", "property": "infrared spectrum", "method": {"name": "PBEsol+U (U = 7 eV on Cu), from the harmonic vibrations at Γ and the Born charges", "program": "dft", "known_error": "In our tests of r²SCAN on 200 measured infrared and Raman lines of 41 crystals, half of the frequencies were within 1.6% and nine in ten within 7%, soft ones worst, but no intensity was compared with a measurement; none of those tests was on a magnet or was in PBEsol+U."}, "notes": ["Only a few kinds of bond are examined in naming a mode's motion, so it may also stretch others.", "The magnetic order has less symmetry than the atoms, and the modes are averaged over its domains, so any splitting that it causes is left out.", "The lines are at their harmonic, transverse frequencies. Stability away from Γ wasn't calculated. Intensities are areas, averaged over directions and for a mole of the formula as it's written. A relative one has the largest as 100, and is null where symmetry forbids the line. Brackets give the direction of the field that is absorbed. Only the main shares of the kinetic energy are given.", "The remaining notes are on the crystal's structure and ground state.", "r²SCAN can choose the wrong magnetic order, or give one to a crystal that really has none."], "caution": "Some of these results are doubtful; see the notes after them.", "structure": {"cell": {"a": 3.957, "c": 12.812}, "sites": [["Sr", "4e", 0, 0, 0.3658], ["Cu", "2a", 0, 0, 0], ["O", "4c", 0, 0.5, 0], ["F", "4d", 0, 0.5, 0.25]], "relaxed_in": "r²SCAN", "starting_structure": "a calculated one from the Materials Project"}, "values": {"infrared_active_lines": 7, "strongest_line_cm-1": null}, "ground_state": {"method": "r²SCAN", "program": "dft", "energy_above_hull_meV_per_atom": 22, "magnetic_order": "antiferromagnetic"}, "notes_on_the_results": {"notes": ["In r²SCAN the gap is under 0.3 eV, so the crystal was relaxed again in PBEsol+U, with a U of 7 eV on Cu. These results are for that crystal, and the structure that is given is the one from which it began. The new cell is 1.2% smaller, and its gap on the k-mesh is 0.29 eV. In PBEsol+U the gap is only 0.18 eV, under the 0.3 eV that we ask of an infrared spectrum. So the spectrum's numbers are only as calculated, and none but the number of lines counts as a value.", "By symmetry, the optical modes are A1g + B1g + 2Eg, seen in Raman spectra alone; 3A2u + 4Eu, seen in infrared spectra alone; and B2u, seen in neither.", "The Born charges, as means over directions and each element's atoms, are 2.45 for Sr, 2.03 for Cu, −2.13 for O and −1.33 for F. A line's dipole needn't follow from the mean Born charges, since their principal values run from 0.22 to 2.93 for Cu and from −3.57 to −1.26 for O.", "The remaining notes are on the crystal's structure and ground state.", "Without a U, the gap in r²SCAN of a compound with moments on an open d shell can be several times too narrow."]}, "run_times": {"this_property": ["PBEsol+U single point, 6 runs (14 atoms, spin-polarised): from 10 s (48 k-points) to 36 s (256 k-points) on 4 vCPUs (Intel Xeon), summing to 1.8 min.", "PBEsol+U search for the lowest filling of the orbitals, 2 runs (14 atoms, 3×3×3 k-mesh, spin-polarised, light settings): 8 to 15 s each on 4 vCPUs (Intel Xeon).", "PBEsol+U relaxation (14 atoms, 120 k-points, spin-polarised, 6 steps): 14 s on 16 vCPUs (Intel Xeon).", "PBEsol+U single point with band energies, 3 runs (14 atoms, 200 k-points, spin-polarised): from 14 s (bands at 49 k-points) to 29 s (bands at 128 k-points) on 16 vCPUs, summing to 64 s.", "PBEsol+U DFPT Γ-point phonons, permittivity and Born charges with their ground state (14 atoms, 120 k-points, 7×7×7 k-mesh for the density and further k-points of its own for the field's response, spin-polarised): 3.3 min on 16 vCPUs (Intel Xeon).", "Together these used 83 vCPU-minutes."]}}